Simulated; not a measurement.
{"formula": "Y2B3C2", "space_group": "Cmmm", "property": "surface energy and work function", "of": {"face": "(0 0 1)", "termination": "half a plane of Y, with B3C2 at 1.82 Å beneath it as cut"}, "method": {"name": "r²SCAN on a slab", "program": "dft", "known_error": "In our r²SCAN tests, work functions were 0.2 eV too low on average and up to 0.7 (37 faces of 16 crystals), and five elements' mean surface energies within 21% of measurement; compounds' are untested."}, "notes": ["The surface stress is rough: in our test on one face of a metal, it went from 0.8 to 1.9 N/m with the mesh and the thickness.", "The cut leaves half of one plane on each side, and a face that ends in a whole plane can have very different values.", "The cut breaks 43.0 Y–B (2.71 to 3.11 Å), 21.5 Y–Y (3.39 to 3.64 Å) and 17.2 Y–C (2.53 Å) bonds per nm², for the two new faces together.", "The slab is bare and stoichiometric. A learned potential (PET-OMat) chose its cut and starting positions, from which r²SCAN relaxed it. A reconstruction may have been missed, and no other thickness was tried."], "structure": {"cell": {"a": 3.395, "b": 13.7, "c": 3.643}, "sites": [["Y", "4i", 0, 0.1361, 0], ["B", "2c", 0.5, 0, 0.5], ["B", "4j", 0, 0.2829, 0.5], ["C", "4j", 0, 0.3953, 0.5]], "relaxed_in": "r²SCAN", "starting_structure": "a measured one from the Crystallography Open Database", "slab": {"atoms": 56, "thickness_A": 14.6, "surface_cell": {"a": 6.79, "b": 7.06, "gamma": 103.9}}}, "values": {"surface_energy_J_per_m2": 2.09, "work_function_eV": 3.03, "tensile_surface_stress_averaged_over_directions_N_per_m": 2.0, "outer_atoms_move_out_from_slab_middle_A": {"Y": -0.25}}, "ground_state": {"method": "r²SCAN", "program": "dft", "energy_above_hull_meV_per_atom": 3, "magnetic_order": "none"}, "run_times": {"this_property": ["The learned potential PET-OMat, first guess at the structure, which DFT may not use (7 atoms): 8 s on 4 vCPUs (AMD EPYC).", "The learned potential PET-OMat, screening and relaxations of candidate slabs, 3 runs (at most 112 atoms): from 91 s (1 face) to 5.1 min (14 faces) on 16 vCPUs (AMD EPYC), summing to 8.4 min.", "r²SCAN relaxation in a fixed cell, 3 runs (cell with vacuum): from 29 s (28 atoms, 60 k-points, 6 steps) to 57 s (56 atoms, 36 k-points, 7 steps) on 16 vCPUs (AMD EPYC), summing to 2.1 min.", "r²SCAN single point, 6 runs: from 9 s (7 atoms, 2,400 k-points) to 40 s (56 atoms, 64 k-points, cell with vacuum) on 16 vCPUs (AMD EPYC), summing to 2.2 min.", "Together these used 3.4 vCPU-hours.", "These runs were for 3 cuts of its faces together."]}}